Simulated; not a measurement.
{"formula": "Cu5Zn2Ge", "space_group": "I4/mmm", "property": "relaxed structure and formation energy", "method": {"name": "r²SCAN", "program": "dft", "known_error": "On alloys and other crystals with few anions or none in our tests, it missed measured formation enthalpies by 0.05 eV per atom and volumes by 1.5% on average. Its competing phases and elements may have used any of our builds. Put on one zero, their energies agreed within 0.13 meV per atom in nine of ten, but about one magnetic run in fifty ended in another state."}, "notes": ["A learned potential took the relaxation's first steps, and DFT finished it. No distortion of lower symmetry was looked for, except any that an order of spins or orbitals brings, so the crystal may be unstable against one.", "The hull is built from a list of measured and predicted phases of these elements, in the same method. Most of those were relaxed by a learned potential and then loosely by DFT, which in a few left the potential's cell as it was.", "In our tests the cohesive energies of 22 transition metals missed by 0.4 eV per atom on average, and a compound carries its elements' errors in proportion.", "The states at the Fermi level are averaged over about 0.1 eV.", "A label such as Cu1 counts that element's sites, in the structure's order.", "The formation energy is relative to fcc Cu, hcp Zn and diamond Ge.", "Our list of phases has no other structure of this formula, so none was compared."], "structure": {"cell": {"a": 3.783, "c": 13.867}, "sites": [["Cu", "2a", 0, 0, 0], ["Cu", "8g", 0, 0.5, 0.1242], ["Zn", "4e", 0, 0, 0.2469], ["Ge", "2b", 0, 0, 0.5]], "relaxed_in": "r²SCAN", "before_relaxation": {"source": "a calculated one from the Alexandria database", "space_group": "I4/mmm", "cell": {"a": 3.793, "c": 14.374}, "sites": [["Cu", "2a", 0, 0, 0], ["Cu", "8g", 0, 0.5, 0.1241], ["Zn", "4e", 0, 0, 0.2474], ["Ge", "2b", 0, 0, 0.5]]}}, "values": {"formation_energy_eV_per_atom": -0.032, "energy_above_hull_meV_per_atom": 38, "cohesive_energy_eV_per_atom": 3.32, "band_gap_eV": 0.0, "states_at_fermi_level_per_eV_per_atom": 0.24, "unenhanced_sommerfeld_coefficient_mJ_per_K2_per_mol_of_atoms": 0.57, "density_g_per_cm3": 8.72, "volume_Å3_per_atom": 12.4, "magnetic_order": "none", "dimensions_of_bonding": 3, "is_polar": false, "nearest_neighbours_Å": {"Cu–Zn": 2.54, "Cu–Cu": 2.56, "Cu–Ge": 2.56}, "neighbours": {"Cu1": "8 Cu at 2.56 Å and 4 Ge at 2.67 Å [cuboctahedron]", "Cu2": "4 Zn (2 at 2.54 and 2 at 2.60 Å), 6 Cu (2 at 2.56 and 4 at 2.67 Å) and 2 Ge at 2.56 Å [cuboctahedron]", "Zn": "8 Cu (4 at 2.54 and 4 at 2.60 Å) and 4 Zn at 2.68 Å [cuboctahedron]", "Ge": "12 Cu (8 at 2.56 and 4 at 2.67 Å) [cuboctahedron]"}, "shortest_distances_of_other_pairs_Å": {"Zn–Ge": 3.51, "Ge–Ge": 3.78}, "lowest_mixture_of_other_formulas": [{"formula": "Cu3Zn", "space_group": "Pm-3m", "share_of_atoms": 0.789, "formation_energy_eV_per_atom": -0.076, "structure_is_by_analogy": true}, {"formula": "Ge", "share_of_atoms": 0.125}, {"formula": "Cu5Zn8", "space_group": "I-43m", "share_of_atoms": 0.086, "formation_energy_eV_per_atom": -0.126, "structure_is_from": "the Materials Project"}], "energy_above_that_mixture_meV_per_atom": 38}, "notes_on_the_results": {"notes": ["The relaxed crystal is itself among the listed phases, one from Alexandria.", "No lower state came from starting with parallel spins."]}, "run_times": {"relaxation_and_ground_state": ["The learned potential PET-MAD, first guess at the structure, which DFT may not use (8 atoms): 10 s on 4 vCPUs (AMD EPYC).", "r²SCAN single point, 5 runs (8 atoms): from 7 s (100 k-points, spin-polarised) to 14 s (1,125 k-points) on 4 vCPUs (AMD EPYC), summing to 50 s.", "r²SCAN relaxation (8 atoms, 400 k-points, 14 steps): 35 s on 4 vCPUs (AMD EPYC).", "r²SCAN relaxation (8 atoms, 1,125 k-points, 8 steps): 14 s on 16 vCPUs (AMD EPYC).", "r²SCAN single point with band energies (8 atoms, 512 k-points, bands at 210 k-points): 23 s on 4 vCPUs (AMD EPYC).", "Together these used 12 vCPU-minutes."]}}